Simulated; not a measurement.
{"formula": "IrPd3B2", "space_group": "C2/m", "property": "orbital make-up of the electronic states", "method": {"name": "r²SCAN, with Löwdin's projections of the states", "program": "our DFT code", "known_error": "In our tests on 61 crystals, our DFT code and VASP agreed within 0.05 eV on a centre and 1 point on a share nine times in ten, but another choice of orbitals often changes a share by 10 to 60% of itself, and typically moves a centre by 0.1 eV, or by 0.3 for an early metal's d and 0.7 for a metal's p."}, "notes": ["Our DFT code projects the states on free atoms' orbitals, made orthogonal by Löwdin's method, and our own script averages over energy, so counts and shares are approximate.", "A shell's centre is the mean energy of the middle 80% of its filled states, over all its element's atoms, and its marks are the means around their 10% and 90% points. Its count includes its share of the bonds, so a formally empty shell has one too.", "Energies are from the Fermi level, and states are counted down to −12 eV, or −17 for B 2p. A shell may have gaps between its marks, so its centre is a mean and needn't be a level. Weight in a distant band can pull a mark far out, and the centre too.", "Densities of states are of both spins, and are converged to about 5%, except beside narrow peaks and in dips. Those at the Fermi level are averaged over about 0.1 eV, so beside a steep edge they take in its tail.", "The rest of the states lies in shells that aren't named, such as most elements' outer s, or in no orbital, as between the atoms. Most metals' empty p shells aren't projected on, so their neighbours' counts and shares take in part of that weight.", "These states are calculated without spin–orbit coupling, which would split Ir 5d."], "values": {"filled_shells": {"Ir 5d": {"electrons_per_atom": 7.9, "centre_eV": -3.76, "lower_mark_eV": -7.1, "upper_mark_eV": -1.1}, "Pd 4d": {"electrons_per_atom": 9.2, "centre_eV": -3.31, "lower_mark_eV": -5.8, "upper_mark_eV": -1.4}, "B 2p": {"electrons_per_atom": 2.4, "centre_eV": -4.91, "lower_mark_eV": -6.7, "upper_mark_eV": -1.6}}, "states_at_the_fermi_level_per_eV_per_atom": 0.28, "mean_states_per_eV_per_atom_in_ranges_from_the_fermi_level": {"−1.5 to 0 eV": 0.58, "−0.3 to 0 eV": 0.32, "0 to 0.3 eV": 0.27, "0 to 1.5 eV": 0.25}, "shares_at_the_fermi_level_percent": {"Pd 4d": 44, "Ir 5d": 20, "B 2p": 14, "the rest": 22}, "states_at_the_fermi_level_per_eV_per_atom_of_its_element": {"Ir 5d": 0.33, "Pd 4d": 0.25, "B 2p": 0.12}}, "structure": {"cell": {"a": 12.274, "b": 3.331, "c": 8.317, "beta": 116.57}, "sites": [["Ir", "4i", 0.0754, 0, 0.1801], ["Pd", "4i", 0.1721, 0, 0.5417], ["Pd", "4i", 0.2818, 0, 0.9041], ["Pd", "4i", 0.4373, 0, 0.2898], ["B", "4i", 0.1111, 0, 0.9352], ["B", "4i", 0.3701, 0, 0.655]], "relaxed_in": "r²SCAN", "starting_structure": "a calculated one from the Alexandria database"}, "ground_state": {"method": "r²SCAN", "program": "our DFT code", "energy_above_hull_meV_per_atom": 45, "magnetic_order": "none"}, "notes_on_the_results": {"notes": ["Within 1.5 eV of the Fermi level the density of states, per eV and atom and averaged over about 0.1 eV, is highest (1.32) at the lower end of that range. Within 1.5 eV of the Fermi level it is lowest (0.21) at +1.10 eV."]}, "run_times": {"this_property": ["Our DFT code, r²SCAN single point with density of states (12 atoms, 12×12×12 k-mesh, 21×21×21 k-mesh for the density of states): 5.8 min on 16 vCPUs (Intel Xeon)."]}}